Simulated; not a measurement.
{"material": "amorphous SiZrO₄ on GaSb", "family": "amorphous insulators on silicon, germanium and other cubic channels", "design": {"channel": "GaSb", "host": "Si", "guest": "Zr", "share": 0.5, "nitrogen": 0}, "what": "band alignment of amorphous SiZrO₄ and GaSb(001), as the mean of 10 stacks", "method": "A stack is periodic, with two abrupt interfaces on GaSb(001), and has no native oxide, interlayer, hydrogen or fixed charge. Both of the channel's faces end in Ga. The insulator has just enough extra anions to take the electrons of the faces' cut bonds. The insulator was melted and quenched between the faces by the learned potential PET-MAD, with every mass set to 25 u, under restraints that keep the channel whole, its back bonds free of anions, the anions apart and the film unpolarised. Then r²SCAN relaxed it for up to about eight steps at one k-point, with the channel's inner planes held, and lined up the two sides by the potentials at their atoms. The insulator's edges are medians over 6 cells of the glass alone, which PET-MAD quenched and r²SCAN relaxed. They are from PBE0 with 1/ε∞ of exact exchange, in one snapshot of PET-MAD's zero-point and 300 K vibrations. The channel's edges are HSE06's at r²SCAN's lattice, with the valence edge raised as spin–orbit coupling raises r²SCAN's. The code is our DFT code, but for the channel's lattice and spin–orbit shift and the glass's ε∞, which are VASP's. The optical permittivity is from r²SCAN in VASP.", "check_against_measurements": {"summary": "This method failed its check, against internal photoemission from one group on 12 channels and photoemission from seven groups on silicon. Between channels, a change in the insulator's conduction edge over the channel's valence edge was 0.68 eV off (root mean square), where 0.5 was allowed and predicting no change gives 0.70. A change of insulator was 0.69 eV off for electrons, against 0.64, and 0.87 for holes, against 0.92. Without silica, both were about twice as far off as predicting no change. Against internal photoemission, the conduction edges of insulators other than silica lay 0.5 eV too low on silicon, on average, and 0.5 eV too high on germanium. Barriers for holes were 0.7 eV too high on average, and Al₂O₃'s and HfO₂'s on silicon 0.9 to 2.3 eV too high. Nine of the alloy channels weren't compared, SiGe among them. The channel's gap, which the barrier for electrons subtracts, is unchecked, as are the density, the permittivity and the bonds.", "properties": {}}, "caveats": ["The potential feels no long-range field, and it sets where the ions near the interface end up, and so the interface's dipole. Melting eight pairs again in r²SCAN moved their mean barriers by up to 0.7 eV, and the standard errors leave that out.", "A stack has a gap if r²SCAN gives it over 0.3 eV at its one k-point. The others are averaged in, and the mean is unsound if they are the majority.", "By our own rule, a cell is partly crystallised if its cations' strongest Bragg peak is over half a perfect crystal's. Glassy ones have 0.15 to 0.4 of it, and some lie between.", "The hybrid's gaps of these glasses can miss those of real films by about 2 eV either way. Silica's is 9.9 eV against a measured 8.9 (Afanas'ev and Stesmans, 2000)."], "percent_of_stacks_with_a_gap": 100.0, "channel_gap_ev": 0.516, "values": {"electron_barrier_ev": 2.404, "hole_barrier_ev": 4.388, "insulator_gap_ev": 7.309, "density_g_cm3": 3.39, "optical_permittivity": 2.972}, "standard_errors_of_sampling": {"electron_barrier_ev": 0.088, "hole_barrier_ev": 0.088, "insulator_gap_ev": 0.069, "density_g_cm3": 0.049, "optical_permittivity": 0.041}, "standard_deviation_between_stacks_ev": 0.24, "with_the_glass_edges_from": {"r2scan": {"electron_barrier_ev": 1.423, "hole_barrier_ev": 2.797}, "hse06": {"electron_barrier_ev": 1.782, "hole_barrier_ev": 3.566}, "dielectric_dependent_pbe0_at_rest": {"electron_barrier_ev": 2.467, "hole_barrier_ev": 4.514}}, "partly_crystallised_but_counted_with_the_rest": {"stacks": "0 of 10", "cells_of_the_glass": "0 of 6"}, "definitions": "The barrier for holes is the channel's valence edge less the insulator's, and that for electrons is the insulator's conduction edge less the channel's. By our own rule, the glass's valence edge passes over one filled level for every 20 anions, which in oxides usually puts it 0.2 to 0.7 eV under the highest, and with nitrogen can put it further. Its conduction edge passes over up to as many empty levels that are spread over fewer than ten atoms.", "run_times": ["r²SCAN and HSE06 on the channel's crystal in our DFT code (8 atoms): 64 s on 16 vCPUs (AMD EPYC).", "melt, quench and vibrations of the glass with PET-MAD, 6 runs (108 atoms): 3,154 to 3,234 s each on 4 vCPUs (AMD EPYC).", "r²SCAN relaxation of the glass in our DFT code, 6 runs (108 atoms): 109 to 678 s each on 16 vCPUs (AMD EPYC, Intel Xeon).", "levels of the glass in our DFT code, once with HSE06 and twice with dielectric-dependent PBE0, 6 runs (108 atoms): 219 to 726 s each on 16 vCPUs (AMD EPYC, Intel Xeon).", "melt and quench of the insulator on the channel with PET-MAD, 10 runs (262 atoms): 1,162 to 1,742 s each on 16 vCPUs (AMD EPYC).", "r²SCAN relaxation of the stack in our DFT code, 10 runs (262 atoms): 346 to 1,189 s each on 16 vCPUs (AMD EPYC, Intel Xeon)."]}